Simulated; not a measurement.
{"formula": "Al3O3N", "space_group": "Pnma", "property": "Seebeck coefficient against doping and temperature", "of": {"carriers": "holes"}, "method": {"name": "Boltzmann equation at a constant relaxation time, on r²SCAN's bands with spin–orbit coupling", "program": "The DFT code and BoltzTraP2 26.3.1", "known_error": "In our only tests with gaps over 1 eV in r²SCAN, on three oxides and TiCoSb, whose gaps reach 2.2 eV, it fell short of all 14 measured coefficients, typically by a third."}, "notes": ["BoltzTraP2 interpolated the bands from 150 k-points that symmetry leaves distinct, and misses further points near the edges by about 1 meV.", "Each mass is that of one parabolic band with as many holes and the same conductivity or Seebeck coefficient.", "The values without an axis are for grains of all orientations side by side.", "While one sign of carrier conducts, the coefficient depends on how the relaxation time changes with energy, and not on its length. The second set of values has scattering in proportion to the density of states, which in doped crystals missed measurements by more, nearly always falling short, and sometimes had the wrong sign.", "Doping only moves the Fermi level in the static crystal's bands, which is crude at 10²¹ per cm³. Phonon drag and polarons are left out, and whether the crystal can be so doped or so heated isn't calculated.", "The remaining notes are on the crystal's structure and ground state.", "The gap in r²SCAN is typically 20 to 30% too narrow, by our tests."], "caution": "Some of these results are doubtful; see the notes after them.", "structure": {"cell": {"a": 5.66, "b": 5.613, "c": 7.995}, "sites": [["Al", "4a", 0, 0, 0], ["Al", "4c", 0.007, 0.25, 0.3822], ["Al", "4c", 0.2499, 0.25, 0.7429], ["O", "4c", 0.2405, 0.25, 0.9876], ["O", "8d", 0.0017, 0.0134, 0.7539], ["N", "4c", 0.2729, 0.25, 0.5083]], "relaxed_in": "r²SCAN", "starting_structure": "a calculated one from the Alexandria database"}, "values": {"net_doping_per_cm3": [1e+18, 1e+19, 1e+20, 1e+21], "seebeck_coefficient_microvolt_per_K": {"300 K": [628, 430, 238, 85], "600 K": [720, 522, 326, 145], "900 K": [772, 574, 376, 187]}, "seebeck_coefficient_with_scattering_by_density_of_states_microvolt_per_K": {"300 K": [574, 377, 190, 53], "600 K": [664, 466, 271, 95], "900 K": [713, 514, 317, 129]}, "seebeck_coefficient_by_axis_microvolt_per_K": {"a": {"300 K": [631, 433, 240, 81], "600 K": [718, 520, 323, 141], "900 K": [790, 592, 395, 215]}, "b": {"300 K": [631, 433, 241, 89], "600 K": [725, 527, 331, 150], "900 K": [775, 577, 379, 189]}, "c": {"300 K": [614, 416, 224, 67], "600 K": [696, 498, 301, 119], "900 K": [747, 549, 352, 165]}}, "conductivity_over_relaxation_time_1e18_per_ohm_m_s": {"300 K": [0.016, 0.16, 1.6, 16], "600 K": [0.016, 0.16, 1.6, 15], "900 K": [0.014, 0.14, 1.4, 13]}, "conductivity_over_relaxation_time_by_axis_1e18_per_ohm_m_s": {"a": {"300 K": [0.0027, 0.027, 0.27, 2.7], "600 K": [0.0026, 0.026, 0.26, 2.4], "900 K": [0.0023, 0.023, 0.23, 2.2]}, "b": {"300 K": [0.037, 0.37, 3.7, 38], "600 K": [0.037, 0.37, 3.7, 36], "900 K": [0.033, 0.33, 3.3, 31]}, "c": {"300 K": [0.0095, 0.094, 0.92, 7.5], "600 K": [0.0078, 0.078, 0.76, 6.4], "900 K": [0.0061, 0.061, 0.6, 5.2]}}, "fermi_level_below_the_valence_band_top_eV": {"300 K": [-0.12, -0.06, 0.0, 0.12], "600 K": [-0.3, -0.18, -0.06, 0.1], "900 K": [-0.51, -0.33, -0.15, 0.06]}, "conductivity_mass_in_electron_masses": {"300 K": [1.7, 1.7, 1.7, 1.8], "600 K": [1.8, 1.8, 1.8, 1.9], "900 K": [2.0, 2.0, 2.0, 2.2]}, "seebeck_mass_in_electron_masses": {"300 K": [2.8, 2.8, 2.8, 3.0], "600 K": [2.9, 2.9, 2.9, 2.9], "900 K": [2.9, 2.9, 2.9, 2.9]}, "highest_power_factor_over_relaxation_time_1e10_W_per_m_K2_s": {"300 K": 12, "600 K": 31, "900 K": 45}, "doping_at_that_power_factor_per_cm3": {"300 K": 5e+20, "600 K": 1e+21, "900 K": 1e+21}, "seebeck_coefficient_at_that_power_factor_microvolt_per_K": {"300 K": 120, "600 K": 148, "900 K": 187}, "gap_of_these_bands_eV": 5.05}, "ground_state": {"method": "r²SCAN", "program": "dft", "energy_above_hull_meV_per_atom": 54, "magnetic_order": "none"}, "notes_on_the_results": {"notes": ["The bands have a gap of 5.05 eV, against a gap of 5.05 eV without spin–orbit coupling.", "Within 0.3 eV of their top, the valence bands have maxima at Γ (one valley), at the zone-boundary point k = (0.5, 0, 0) (one valley, 0.12 eV lower) and at the zone-boundary point k = (0.5, 0, 0.5) (one valley, shared by 2 bands, 0.28 eV lower). Here k is in the reciprocal axes of the conventional cell. Valleys with a barrier of under 15 meV between them count as one.", "The highest power factor is sought among the dopings of 10¹⁷ to 10²¹ per cm³ that give the coefficient the carriers' own sign, and leave the Fermi level within 0.5 eV of the gap. At 900 K it is still rising at one of those limits."]}, "run_times": {"this_property": ["r²SCAN+SOC single point with band energies, 3 runs (28 atoms, 36 k-points): from 16 s (bands at 36 k-points) to 33 s (bands at 86 k-points) on 16 vCPUs (AMD EPYC), summing to 75 s.", "BoltzTraP2, band interpolation and Boltzmann transport (28 atoms, 9 bands, 150 irreducible k-points): 6 s on 4 vCPUs (AMD EPYC).", "BoltzTraP2, band interpolation and search for valleys (28 atoms, 9 bands, 150 irreducible k-points): 3 s on 4 vCPUs (AMD EPYC).", "Together these used 21 vCPU-minutes."]}}